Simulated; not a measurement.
{"formula": "Mg4ZrAg", "space_group": "P4/mmm", "property": "electric field gradients and quadrupole couplings", "method": {"name": "r²SCAN", "program": "dft", "known_error": "In our tests on 74 crystals, 83 quadrupole couplings of various elements lay typically 10% from the measured ones, and within 25% four times in five, though small ones can be far off."}, "notes": ["The gradients are for atoms at rest. Vzz is the tensor's principal value of largest size. A coupling is the size of eQVzz/h, for the isotope's tabulated quadrupole moment Q (Stone, IAEA, INDC(NDS)-0833, 2021). A site's number counts its element's sites in the structure's order."], "caution": "Some of these results are doubtful; see the notes after them.", "values": {"sites": {"Mg1": {"Vzz_1e21_V_per_m2": 0.24, "asymmetry": 0.0, "Vzz_axis": "along c", "isotope": "25Mg", "quadrupole_coupling_size_MHz": 1.15, "highest_NQR_line_MHz": 0.345}, "Mg2": {"Vzz_1e21_V_per_m2": 0.12, "asymmetry": 0.0, "Vzz_axis": "along c", "isotope": "25Mg", "quadrupole_coupling_size_MHz": 0.581, "highest_NQR_line_MHz": 0.174}, "Zr": {"Vzz_1e21_V_per_m2": 5.32, "asymmetry": 0.0, "isotope": "91Zr", "quadrupole_coupling_size_MHz": 22.6, "highest_NQR_line_MHz": 6.79}, "Ag": {"Vzz_1e21_V_per_m2": -0.92, "asymmetry": 0.0}}}, "structure": {"cell": {"a": 3.291, "c": 11.466}, "sites": [["Mg", "2g", 0, 0, 0.3581], ["Mg", "2h", 0.5, 0.5, 0.1809], ["Zr", "1a", 0, 0, 0], ["Ag", "1d", 0.5, 0.5, 0.5]], "relaxed_in": "r²SCAN", "starting_structure": "a calculated one from the Alexandria database"}, "ground_state": {"method": "r²SCAN", "program": "dft", "energy_above_hull_meV_per_atom": 26, "magnetic_order": "none"}, "notes_on_the_results": {"notes": ["At Zr and Ag, a coarser mesh of k-points may change the gradient by up to a quarter, or by 0.04 × 10²¹ V/m² where it is small."]}, "run_times": {"this_property": ["r²SCAN single point with electric field gradients (6 atoms, 3,240 k-points): 8 s on 16 vCPUs (AMD EPYC).", "r²SCAN single point with electric field gradients (6 atoms, 1,536 k-points): 15 s on 4 vCPUs (AMD EPYC).", "Together these used 3.1 vCPU-minutes."]}}